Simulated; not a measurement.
{"step": "IrF6* → IrF5* + F*", "face": "Ir(111)", "about": "Part of a network of reactions for the thermal atomic layer deposition of Ir on itself. The slab was cut from the crystal at rev-vdW-DF2's lattice (a = 3.859 Å), and is 11.1 Å thick, with its lowest 67% of atoms held. In rev-vdW-DF2's tests of this slab with Cl, CO and an adatom, a finer k-mesh than the energies' moved an energy of adsorption by up to 0.02 eV (1.0%), a wider cell (where the site was the same) by 0.05 eV (2.3%), and more held layers by 0.06 eV (2.9%), where the percentages are of those energies' mean size.", "method": "Plane-wave PAW DFT in our DFT code. rev-vdW-DF2 made the structures and vibrations, from starts that learned potentials proposed, and r²SCAN+rVV10, optB88-vdW and RPBE are single points on those structures. optB88-vdW is close kin to rev-vdW-DF2, so their agreement shows little, and RPBE has no dispersion, so it binds large fragments too weakly. A star marks what is adsorbed. Each fragment is alone in its cell on a clean face, where a film that grows is crowded and rough. Energies are electronic, with no zero-point energy unless they say so. The slab is Ir96, with its lowest 64 atoms held, in a cell of 1.03 nm² by 30 Å, with a dipole correction. Its k-mesh is 2×2 shifted for structures and 3×3 shifted for energies, which are extrapolated from a Gaussian smearing of 0.2 eV. Each energy had a search for lower electronic states. rev-vdW-DF2's also tested for a magnet, and the other methods have spin only where it found one. Wavenumbers are with the slab held still, so by the reduced mass the stretch of a bond to one of its atoms is too low, by up to about half where that atom is much the lighter. Reactants and products are each at their lowest found, and apart, from runs that aren't among those timed here. For a metal complex that any cycle doses, a whole silane, H2, O2, O3 and N2O, that is only among the forms in which it lands from the gas. Free molecules and solids were relaxed in rev-vdW-DF2 too, in cells and meshes of their own, and each method has one cutoff for them and the slab. Atoms count as bonded within 1.22 times the sum of their covalent radii plus 0.1 Å, and hollows of different stacking aren't told apart.", "search": "The learned potential PET-MAD began 18 scans and 40 guesses with the bonds half made, and refined the lowest, which it also tried at 24 other places. DFT tried 2 of the lowest paths, and a lower one may exist. Moves between sites and conformers are taken to be faster than the step. One calculator jumped between all these structures, which is the likely cause of any warning on its trajectory's energy.", "known_errors": ["Against 15 barriers of small molecules on Ru, Rh, Ir and NiAl, derived from measurements (three are those of functionals that match molecular beams, one of them RPBE), the mean absolute error was 0.41 eV (46% of the mean size) in rev-vdW-DF2, 0.50 (55%) in r²SCAN+rVV10, 0.35 (39%) in optB88-vdW and 0.16 (18%) in RPBE. On average rev-vdW-DF2 put the 7 from the gas 0.56 eV (77%) too low, the 5 splittings on the surface 0.29 eV (31%) too low and the 3 recombinations 0.28 eV (22%) too high. In rev-vdW-DF2, 29 differences between them of over 0.2 eV (0.87 on average) were 58% off, and 86% had the right sign. So rev-vdW-DF2 missed our pass mark (0.2 eV and 25%, with differences under 50% off and 85% right in sign). RPBE met it. Trends between faces are barely tested. No measured case had a halogen, a precursor or a large ligand, or was on Mo or a silicide.", "In all 26 whole reactions that were checked against tabulated enthalpies (of metal halides, carbonyls and RuO₄), all four methods put the way from the gaseous precursor to the film too far uphill, by a mean 1.6 to 1.9 eV a molecule (47% to 57% of the mean size). Their spread doesn't show this error, and how it's shared among the steps is unknown.", "A random 162 steps were searched again on PET-MAD alone, about three times as hard and from another seed. In rev-vdW-DF2 its top was over 0.1 eV lower (about 14% of a typical barrier) in 24, and that much higher in 11. Only 10 of the lower ones were converged saddles that lead to the products, and those were at most 0.5 eV lower.", "As a test of the program alone, VASP made r²SCAN+rVV10 single points on the same structures for 1099 steps of smaller fragments without spin. Its barriers differed from our DFT code's by a mean 0.004 eV (0.6% of their mean size), and by at most 0.03."], "outcome": "The top is a saddle that was converged on DFT's forces, with a negative curvature along its mode. DFT relaxations from its two sides gave the structures before and after it. Those could stop at 0.05 eV/Å, so either may be a shelf and no true minimum.", "top_above_the_reactants_eV": {"rev-vdW-DF2": 0.17, "r²SCAN+rVV10": 0.16, "optB88-vdW": 0.18, "RPBE": 0.47, "range": "0.31 eV, 127% of their mean size (0.02 eV without RPBE)"}, "top_above_the_free_molecule_eV": {"rev-vdW-DF2": -2.17, "r²SCAN+rVV10": -2.75, "optB88-vdW": -2.34, "RPBE": -0.74, "range": "2.01 eV, 100% of their mean size (0.58 eV without RPBE)", "signs": "agree"}, "reaction_energy_eV": {"rev-vdW-DF2": -0.72, "r²SCAN+rVV10": -0.82, "optB88-vdW": -0.66, "RPBE": -0.29, "range": "0.53 eV, 85% of their mean size (0.16 eV without RPBE)", "signs": "agree"}, "rates": {"about": "By transition-state theory, at kT/h over the highest in free energy of the top and the two sides, with no tunnelling, diffusion or count of equivalent paths. Where two fragments meet, a constant is per site, and is to be multiplied by both coverages. The adsorbate's atoms vibrate harmonically on a rigid slab, with imaginary modes and those under 50 cm⁻¹ raised to that, which understates the entropy of what is loosely bound.", "°C": [200, 300, 400], "forward": {"rev-vdW-DF2_zero_point_change_to_the_top_eV": -0.01, "rev-vdW-DF2_prefactor_over_the_top_at_300_°C_per_s": "2.1e+12", "log10_rate_constant_per_s": {"rev-vdW-DF2": [10.6, 10.9, 11.2], "r²SCAN+rVV10": [10.8, 11.1, 11.3], "optB88-vdW": [10.5, 10.8, 11.1], "RPBE": [7.4, 8.3, 8.9], "range": [3.4, 2.8, 2.4], "range_without_RPBE": [0.3, 0.3, 0.2]}}, "backward": {"rev-vdW-DF2_zero_point_change_to_the_top_eV": 0.01, "rev-vdW-DF2_prefactor_over_the_top_at_300_°C_per_s": "1.2e+12", "log10_rate_constant_per_s": {"rev-vdW-DF2": [2.4, 4.1, 5.3], "r²SCAN+rVV10": [1.6, 3.4, 4.7], "optB88-vdW": [3.0, 4.5, 5.7], "RPBE": [3.8, 5.3, 6.3], "range": [2.2, 1.9, 1.6], "range_without_RPBE": [1.4, 1.1, 1.0]}}, "from_the_gas": {"about": "Of an ideal gas that is trapped at every collision, and then either leaves or takes this step, on 15 sites a nm².", "collisions_per_site_and_s_at_10_Pa": [4600.0, 4200.0, 3900.0], "log10_chance_per_collision": {"rev-vdW-DF2": [0.0, 0.0, 0.0], "r²SCAN+rVV10": [0.0, 0.0, 0.0], "optB88-vdW": [0.0, 0.0, 0.0], "RPBE": [0.0, 0.0, 0.0], "range": [0.0, 0.0, 0.0], "range_without_RPBE": [0.0, 0.0, 0.0]}}}, "in_rev-vdW-DF2": {"apart": {"IrF6*": "F to 1 Ir (×3)", "IrF5*": "Ir to 2 Ir; F to 1 Ir (×4)", "F*": "F to 1 Ir"}, "along_the_path": {"before": {"eV_against_the_top_on_the_structures_mesh": -0.08, "parting_Ir1–F2_Å": 2.2, "bonded": "Ir to 1 Ir; F to 1 Ir (×3)"}, "top": {"eV_against_the_top_on_the_structures_mesh": 0.0, "parting_Ir1–F2_Å": 2.58, "bonded": "Ir to 1 Ir; F to 1 Ir (×3)"}, "after": {"eV_against_the_top_on_the_structures_mesh": -0.41, "parting_Ir1–F2_Å": 3.27, "bonded": "Ir to 1 Ir; F to 1 Ir (×4)"}}, "at_the_top": {"bonds_to_the_slab_Å": {"Ir1–Ir(s)": [2.54], "F2–Ir(s)": [1.98], "F4–Ir(s)": [2.08], "F6–Ir(s)": [2.09]}, "own_bonds_Å": {"Ir1–F3": 1.88, "Ir1–F4": 2.16, "Ir1–F5": 1.88, "Ir1–F6": 2.17, "Ir1–F7": 1.88}, "bader_charge_e": -1.37, "bader_charges_e": {"Ir1": 1.75, "F2": -0.55, "F3": -0.48, "F4": -0.57, "F5": -0.48, "F6": -0.57, "F7": -0.46}, "work_function_eV": {"clean": 5.75, "with_it": 7.09}, "d_band_centre_of_the_bonded_atoms_when_clean_eV": -2.13, "largest_move_of_a_slab_atom_Å": 0.08, "wavenumbers_cm-1": "115i 57 59 85 94 118 120 176 178 210 215 238 264 292 297 412 416 483 603 611 625", "structure_Å": "Ir1 0.00 0.00 2.59; F2 1.28 -2.16 1.99; F3 1.69 -0.11 3.42; F4 -2.09 0.03 2.04; F5 -0.73 -1.52 3.44; F6 0.98 1.85 2.04; F7 -0.77 1.31 3.70; Ir(s) 0.08 -0.11 0.05; Ir(s) 1.43 -2.47 0.04; Ir(s) -2.64 -0.10 0.04; Ir(s) 1.42 2.25 0.03"}}, "notes": ["IrF6* is taken as it lands from the gas, with no full bond from its Ir to the slab. A form with one may be much lower, and may be the one in which it lands on another face."], "run_times": ["a search for a fragment's poses with the learned potential PET-MAD (103 atoms): 430 s on 16 vCPUs (AMD EPYC).", "a search for a step's saddles with the learned potential PET-MAD (103 atoms): 902 s on 16 vCPUs (AMD EPYC).", "rev-vdW-DF2 search for a saddle and its ends in our DFT code, with the learned potential PET-MAD choosing the steps (103 atoms): 869 s on 16 vCPUs (AMD EPYC).", "rev-vdW-DF2 relaxation of a slab in our DFT code (96 atoms): 58 s on 16 vCPUs (AMD EPYC).", "rev-vdW-DF2 single point on a slab in our DFT code, with a search for lower electronic states, 3 runs (96 to 103 atoms): 37 to 463 s each on 16 vCPUs (AMD EPYC).", "r²SCAN+rVV10 single point on a slab in our DFT code, with a search for lower electronic states, 2 runs (96 to 103 atoms): 276 to 314 s each on 16 vCPUs (AMD EPYC).", "optB88-vdW single point on a slab in our DFT code, with a search for lower electronic states, 2 runs (96 to 103 atoms): 70 to 73 s each on 16 vCPUs (AMD EPYC).", "RPBE single point on a slab in our DFT code, with a search for lower electronic states, 2 runs (96 to 103 atoms): 52 to 59 s each on 16 vCPUs (AMD EPYC).", "rev-vdW-DF2 force constants of an adsorbate by finite differences in our DFT code, 2 runs (103 atoms): 339 to 475 s each on 16 vCPUs (AMD EPYC)."]}